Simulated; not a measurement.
{"formula": "BiGeSbO6", "space_group": "P312", "property": "Pockels effect", "method": {"name": "r²SCAN perturbation theory for χ⁽²⁾, the Raman tensors, the Born charges and the vibrations at Γ, in a clamped cell at 0 K and at low optical frequency", "program": "The DFT code, with our own scripts for combining those by Veithen, Gonze and Ghosez's formula", "known_error": "In our tests on ten bulk crystals with gaps over 1.5 eV in r²SCAN, a main entry was typically 16% from the measured one and 0.6 to 1.3 times it, but three or four times off against films of AlN and GaN, and other entries were rougher."}, "notes": ["r is in Voigt's notation, with x along a and z along c. Symmetry gives the entries that aren't listed, and all change sign in the inverted crystal.", "Each largest value is over all polarisations of the light and directions of the field. The field's sense, which isn't given, is the one that makes r positive, and its parts' signs follow that.", "A field E changes the refractive index n by −n³rE/2.", "A direction in square brackets is a lattice vector's.", "The tests that give the known error had no compound of Bi.", "The values leave out spin–orbit coupling.", "The remaining notes are on the crystal's structure and ground state.", "With spin–orbit coupling a gap in r²SCAN is usually too narrow, so it needn't be nearer the real one than the gap without."], "values": {"largest_r_pm_per_V": 0.58, "largest_n3r_pm_per_V": 5.8, "largest_n3r_over_the_permittivity_along_the_field_pm_per_V": 0.26, "of_the_largest_r": {"light_polarised": "at θ = 79° from z and φ = 60° from x", "field": "along [1 −1 0]", "electrons_part_pm_per_V": 0.12, "ions_part_pm_per_V": 0.46, "clamped_permittivity_along_the_field": 22.2, "vibrations_that_give_most": [{"frequency_cm-1": 388, "part_pm_per_V": 0.41, "kinetic_energy": "86% on O"}, {"frequency_cm-1": 101, "part_pm_per_V": 0.24, "kinetic_energy": "58% on Bi, 17% on Sb and 16% on O"}, {"frequency_cm-1": 506, "part_pm_per_V": -0.24, "kinetic_energy": "93% on O"}]}, "r_pm_per_V": {"r22": 0.56, "r41": -0.11}, "electrons_parts_pm_per_V": {"r22": 0.13, "r41": 0.0}, "ions_parts_pm_per_V": {"r22": 0.43, "r41": -0.11}, "refractive_indices_for_light_polarised": {"across c": 2.153, "along c": 2.152}}, "structure": {"cell": {"a": 5.139, "c": 5.016}, "sites": [["Bi", "1a", 0, 0, 0], ["Ge", "1d", "1/3", "2/3", 0.5], ["Sb", "1f", "2/3", "1/3", 0.5], ["O", "6l", 0.0118, 0.3778, 0.2868]], "relaxed_in": "r²SCAN", "starting_structure": "a calculated one, made by putting other elements into a structure from the Materials Project or the Crystallography Open Database and relaxing it with the learned potential PET-OMat"}, "ground_state": {"method": "r²SCAN", "program": "dft", "energy_above_hull_meV_per_atom": 4, "magnetic_order": "none"}, "notes_on_the_results": {"notes": ["The electrons' response keeps r²SCAN's own gap, which is about 3.6 eV on its k-mesh, though a mesh can miss the band edges. The cell is clamped, as above its acoustic resonances, so the part that a piezoelectric strain adds is left out.", "The product n³r is largest for about the same light and field as r.", "The ratio of n³r to the clamped permittivity along the field is largest for about the same light and field as r.", "The remaining notes are on the crystal's structure and ground state.", "Without spin–orbit coupling, a wide gap in r²SCAN of an oxide of Bi is typically within about 10% of the measured edge of absorption."]}, "run_times": {"this_property": ["r²SCAN DFPT Raman tensors and χ⁽²⁾ with their ground state (9 atoms, 3×3×3 k-mesh, 80-point k-mesh for the density and further k-points of its own for the field's response): 41 s on 16 vCPUs (Intel Xeon).", "r²SCAN DFPT Γ-point phonons, permittivity and Born charges with their ground state (9 atoms, 96 k-points, further k-points of its own for the field's response): 13 s on 16 vCPUs (AMD EPYC).", "Together these used 14 vCPU-minutes."]}}